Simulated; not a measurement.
{"formula": "CsTmZnTe3", "space_group": "Cmcm", "property": "the gap in a hybrid that is tuned to an exact condition in this crystal", "method": {"name": "an optimally tuned hybrid, starting from the crystal as relaxed in r²SCAN+rVV10", "program": "Our DFT code; Quantum ESPRESSO 7.5 and the patched development version 8.0dev_s227 for the tuning; Wannier90 4.0.3", "run_in": "an optimally tuned hybrid", "in_general": "It is a PBE-based variant of Wing et al.'s hybrid (arXiv:2012.03278). Exact exchange has a share 1/ε∞ at long range. At short range it is tuned until removing an electron from a valence Wannier function costs its level's depth. Elements beyond Ni bring spin–orbit coupling. On 16 simple solids' measured cells, ours missed measured gaps by 0.13 eV on average, 0.4 at worst, allowing for omitted zero-point motion. Quantum ESPRESSO gives the energies, Wannier90 the function, pydefect the images' term and our DFT code the bands. Our own scripts find the share and the function's level and spread, and take spin–orbit coupling and off-mesh edges from a simpler hybrid.", "caveats": ["With r²SCAN's permittivity in place of a hybrid's, this version's gaps lay 0.1 eV under the published method's on average in 16 solids, and 0.3 eV under at most.", "Our PAW files hold the 4f electrons of Tm in the core, as those of a trivalent ion, so its 4f moments and levels are left out unless a method treats that shell by name."]}, "notes": ["The crystal as relaxed in r²SCAN+rVV10 was calculated, with no atom moved, in a hybrid based on PBE whose share of exact exchange changes smoothly with the distance between electrons, from one value to another, and is half-way at 1.3 Å. That distance, set by a range parameter of 0.2 per bohr, is held fixed. Quantum ESPRESSO and Wannier90 tuned the share, and our DFT code gave the bands.", "The share at short range was tuned on a Wannier function of the topmost isolated valence bands (9 per formula unit), the one whose mean level was highest in a first trial. Its centre is at Te, and its spread is 3.20 Å².", "The 4f electrons of Tm are held in the core, so this is the gap between the other bands, and any 4f level inside it is missed. The hybrid's stated error wasn't measured on such crystals."], "structure": {"cell": {"a": 4.346, "b": 16.742, "c": 11.509}, "sites": [["Cs", "4c", 0, 0.2549, 0.25], ["Tm", "4a", 0, 0, 0], ["Zn", "4c", 0, 0.5401, 0.25], ["Te", "4c", 0, 0.9419, 0.25], ["Te", "8f", 0, 0.3784, 0.5547]], "relaxed_in": "r²SCAN+rVV10", "starting_structure": "a measured one from the Crystallography Open Database"}, "values": {"band_gap_by_the_optimally_tuned_hybrid_in_eV": 2.65, "excess_of_the_least_direct_gap_over_the_band_gap_by_the_optimally_tuned_hybrid_in_eV": 0.04, "tuned_share_of_exact_exchange_at_short_range_in_%": 38, "spread_of_the_Wannier_function_that_it's_tuned_on_in_Å²": 3.2}, "notes_on_the_results": {"notes": ["At long range the share is 16.5%, the inverse of the electronic permittivity, which by perturbation theory in r²SCAN is 6.08, the mean of the principal values 4.79, 6.70 and 6.75.", "In exact theory, taking an electron out of the highest filled level costs just that level's depth. A solid's bands are too spread out to show whether a hybrid obeys this, so it is asked of the function. In a cell of 36 atoms, with 0.32 eV added for the hole's periodic images, taking the electron out cost 0.15 eV more than the depth at a share of 27%, and 0.03 eV more than the depth at a share of 36%. A straight line through those gives the tuned share, 38.0%. An error of a tenth in the images' term would move that by 2.4 points.", "Band gap in the tuned hybrid, without spin–orbit coupling: 2.65 eV, indirect, from Γ to the zone-boundary point k = (0, 1, 0). The least direct gap is 2.69 eV, at Γ. Here k is in the reciprocal axes of the conventional cell.", "Our DFT code can't include spin–orbit coupling with that core, and with Te present the coupling may narrow the gap by some tenths of an eV or more."]}, "run_times": {"this_calculation": ["Our DFT code, r²SCAN DFPT permittivity and Born charges with their ground state (12 atoms, 48 k-points, 768-point k-mesh for the field's response in a reduced basis): 4.7 min on 16 vCPUs (AMD EPYC).", "pydefect, image-charge correction: 1 s on 4 vCPUs (AMD EPYC).", "Our DFT code, PBE-based global hybrid single point with band energies (12 atoms, 24 k-points, bands at 3 k-points): 1.7 min on 16 vCPUs (AMD EPYC).", "Our DFT code, range-separated hybrid single point (12 atoms, 24 k-points): 2.0 min on 16 vCPUs (AMD EPYC)."]}}